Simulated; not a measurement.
{"formula": "Sr6YAl(BO3)6", "space_group": "R-3", "property": "point defect", "of": {"defect": "F on O's site", "site": ["O", "18f", 0.0088, 0.2633, 0.195]}, "method": {"name": "r²SCAN supercell at one k-point, searched from several starting structures in PBEsol, corrected for its size, and set against HSE06's band edges", "program": "VASP 6.6.1, with our DFT code for the band edges and the permittivity, and pydefect 0.10.1 for the correction"}, "notes": ["The remaining notes are on the crystal's structure and ground state.", "The gap in r²SCAN is typically 20 to 30% too narrow, by our tests."], "caution": "Some of these results are doubtful; see the notes after them.", "structure": {"cell": {"a": 12.164, "c": 9.089}, "sites": [["Sr", "18f", 0.042, 0.4725, 0.3045], ["Y", "3a", 0, 0, 0], ["Al", "3b", 0, 0, 0.5], ["B", "18f", 0.0573, 0.1901, 0.244], ["O", "18f", 0.0088, 0.2633, 0.195], ["O", "18f", 0.0312, 0.8701, 0.151], ["O", "18f", 0.0413, 0.1494, 0.3884]], "relaxed_in": "r²SCAN", "starting_structure": "a calculated one from the Materials Cloud three-dimensional crystals database, as copied in the data set Massive Atomic Diversity"}, "values": {"host_band_gap_eV": 6.82, "stable_charges": [1, -1], "further_charges_may_be_stable": true, "transition_levels": [{"charges": "+1/-1", "above_valence_band_eV": 5.18, "below_conduction_band_eV": 1.64}], "formation_energy_with_fermi_level_at_valence_band_top_eV": {"+1": -2.63, "0": 2.59, "-1": 7.72}, "formation_energy_with_fermi_level_in_mid_gap_eV": 0.78, "growth_for_these_energies": {"favours_the_defect": "most", "chemical_potentials_from_elements_at_0_K_eV": {"F": -5.09, "O": -4.4}, "in_equilibrium_with": ["solid SrAl₁₂O₁₉ from the Materials Project", "solid YBO₃ from the Materials Project", "solid SrAlB₃O₇ (structure by analogy)", "solid SrB₆ from the Materials Project", "solid SrF₂ from the Materials Project"]}, "capture_of_a_carrier": {"charge_before": -1, "captures": "hole", "zero_phonon_line_eV": 5.13, "relaxation_energy_eV": 2.65, "mean_phonon_energy_meV": 77, "huang_rhys_factor": 34.4, "classical_barrier_to_nonradiative_capture_eV": 0.58, "emission_peak_if_radiative_eV": 2.47, "emission_width_at_300_K_eV": 1.12}}, "ground_state": {"method": "r²SCAN", "program": "our DFT code", "energy_above_hull_meV_per_atom": 0, "magnetic_order": "none"}, "notes_on_the_results": {"notes": ["Charges from +1 to −3 were calculated, in a supercell of 128 atoms whose images lie 12.2 Å apart. There, at one mean-value k-point, away from Γ, VASP relaxed 19 defect structures with PBEsol, and then, with r²SCAN, the best at each charge that the defect held. A relaxation stops, often at its first step in the second functional, once it is predicted to gain under 4 meV more in the first or 8 meV in the second, and that gain is counted. One that runs out of steps may have up to 50 meV left. The size correction (after Kumagai and Oba) uses a static permittivity of 10.1 to 10.4 by axis. Of three sites it is on the one that is lowest at a charge of +1, by 0.28 and 0.29 eV in PBEsol. Its other charges were started only there, and on another site its levels may differ.", "Aligned by the mean electrostatic potential, HSE06's valence-band top lies 0.85 eV below r²SCAN's, and its conduction-band bottom 0.22 eV above r²SCAN's, whose gap is 5.75 eV with the supercell's settings. Unless it is said below, a deep level stays put while those edges move, so its depth changes by that edge's shift.", "The level (+1/−1) takes more than one electron at once, but there the charge 0 lies 0.05 eV higher, so near that a negative U isn't shown.", "At a charge of +1, it has 1 B at 1.46 Å, where O had 1 B at 1.37 Å. At a charge of −1, it has 1 B at 2.19 Å, 3 Sr at 2.38 to 2.49 Å and 2 O at 2.64 Å, where O had 1 B at 1.37 Å, 1 O at 2.39 Å and 1 Sr at 2.57 Å, and lies 0.5 Å off the site, and one B atom has moved 0.8 Å off its site. At a charge of −3, it has 1 B at 2.22 Å, 3 Sr at 2.31 to 2.51 Å and 1 O at 2.65 Å, where O had 1 B at 1.37 Å and 1 Sr at 2.57 Å, and lies 0.7 Å off the site.", "At a charge of −1 the defect can capture a hole from the valence-band top, which frees 5.13 eV. The atoms then move, by 5.6 amu^½ Å in mass-weighted distance, and give 2.65 eV to phonons, so the emission peaks at 2.47 eV. Of that relaxation, 0.37 eV is the correction for the cell's size, mostly for the ions' polarisation beyond it. The motion and its forces are only those within the cell. By the forces that set off that motion, the phonons' mean energy is 77 meV, and so the Huang–Rhys factor is 34. That makes the band 1.07 eV wide at half its height in the cold, and 1.12 eV at 300 K. The two states' parabolas cross 0.58 eV up, which is the classical barrier to capture without light. Any error in HSE06's gap passes into these energies. This capture is at the level (0/−1), 5.13 eV above the valence-band top and 1.69 eV below the conduction-band bottom. That isn't among the levels above, since the state at a charge of 0 misses being stable by 0.05 eV where it comes nearest. In that state, with one unpaired electron and 47% of the atoms' spin on one B, it has 1 B at 1.61 Å, where O had 1 B at 1.37 Å, and lies 0.3 Å off the site. Stiff modes rule the phonons' mean energy, so the Huang–Rhys factor is a lower bound. The hole is taken from its band's edge, though by this method it first traps itself in this crystal, by 0.98 eV, which would lower the zero-phonon line by as much. In our tests in GaN, this method's emission peaks were 0.15 to 0.9 eV too low.", "At a charge of −3, but for the move of the conduction-band bottom to HSE06's, electrons are bound hardly more deeply than in the perfect crystal, if at all, and may lie on the host. So that charge isn't counted. Whether a charge more negative than −1 is stable isn't known, since that turns on an energy that this method can't give.", "These numbers aren't settled, and are only for information. With the Fermi level at the valence-band top, the formation energy came out at 14.30 eV at a charge of −2 and 20.30 eV at −3. Counted from the valence-band top, the runs put the level (−1/−3) at 6.29 eV.", "F₂ and O₂ are taken as no richer than at 1000 K and 1 bar, and all else is at 0 K. With the Fermi level less than 2.63 eV above the valence-band top its energy is below zero, so it would form until it had pushed the Fermi level back.", "Only the nearest neighbours are listed, so longer bonds may be left out. HSE06 often makes so wide a gap too narrow, by a few tenths of an eV or, in the widest, by over 2 eV, so levels may lie further from one edge or both than is given, and one just inside the true gap may be missed. The edges' error also passes into the formation energies of charged states, and of those with a shallow or localised carrier."], "on_the_method": {"known_error": "Twenty donors' levels were 0.15 eV from measured ones on average, but the seven deeper than 0.1 eV were 0.4 off and the worst 1.4; formation energies were 0.5 eV off for Schottky and Frenkel pairs, nearly all in halides, and a like calculation of neutral oxygen vacancies was 0.8 eV off."}}, "run_times": {"this_property": ["Our DFT code, r²SCAN single point (32 atoms, 3×3×3 k-mesh): 13 s on 4 vCPUs (AMD EPYC).", "Our DFT code, HSE06 single point with band energies (32 atoms, 3×3×3 k-mesh, bands at 1 k-point): 1.7 min on 16 vCPUs (Intel Xeon).", "Our DFT code, r²SCAN single point with band energies (32 atoms, 4×4×4 k-mesh, bands at 4 k-points): 12 s on 16 vCPUs (Intel Xeon).", "Our DFT code, r²SCAN DFPT Γ-point phonons, permittivity and Born charges with their ground state (32 atoms, 3×3×3 k-mesh, further k-points of its own for the field's response): 59 s on 16 vCPUs (AMD EPYC).", "pydefect, finite-size charge corrections, 21 runs: 2 to 4 s each on 4 vCPUs, summing to 51 s.", "Its runs, timed or not, include those on the perfect crystal, and any on an element, but not those behind its hull of competing phases."]}}